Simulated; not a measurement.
{"material": "amorphous SiO₂/largely crystalline HfO₂ with an oxide layer of Be", "family": "dipole layers between amorphous silica and largely crystalline hafnia", "design": {"dopant": "Be", "codopant": null, "share": 50}, "added_cations_1e14_per_cm2": {"Be": 7.26}, "method": "Learned potentials made this structure. NEP89 quenched the two films, and PET-MAD relaxed them, and then, with every mass set to 25 u, melted the middle of the stack at 5000 K, held it at 3200 K for 4.5 ps, cooled it to 1400 K in 9 ps and then to 100 K, and relaxed it. r²SCAN at 500 eV (PAW, Γ point, dipole correction) then relaxed it for up to 12 steps, towards 0.12 eV/Å. Atoms tagged 0 stayed where the potentials put them, and those tagged 2 moved as one body. The undoped stacks' and crystalline oxides' values were calculated beforehand in the DFT code, with the same PAW files. A threshold shift is the vacuum step of a blank, which is the same stack with a layer of HfO₂, less this stack's.", "check_against_measurements": "This method missed its check: for six elements, differences between mean shifts were 0.32 V off, where 0.25 was allowed and predicting no change gives 0.44. That supports a large change's direction, and not its size. The other quantities are unchecked. No measured shift was compared for Be.", "limits": "There is no silicon channel, gate metal or fixed charge, and the layer was put at the interface by hand. The potentials have no explicit long-range electrostatics. PET-MAD's energies favour large dipoles more than r²SCAN's do, so it probably exaggerates differences between layers. The slab's free faces can set its gap. The melt's height is fixed by an assumed volume for each oxide, which the added thickness mostly repeats.", "note": "This is one small glass. Its step scatters from glass to glass by 0.6 to 1.2 V, depending on the layer, so only the mean of many is a prediction. A state's shares are as the DFT code divides it among the atoms, and another division would give other shares.", "zero_of_the_shifts": "The blank only adds HfO₂ to HfO₂, which should shift nothing, yet its vacuum step lies 0.26 ± 0.05 V from that of the stack with no layer, for an unknown cause. So the zero of these shifts is unsure by about that much, and those from the blank were mostly more negative than the measured ones.", "threshold_shift_of_all_cells_V": {"mean": 0.151, "standard_error": 0.078, "cells": 127, "mean_from_the_stack_with_no_layer": 0.411}, "r2SCAN": {"vacuum_step_hafnia_less_silica_eV": -0.994, "slab_gap_eV": 3.939, "highest_filled_state_shares": {"O": 0.96, "Si": 0.0, "Hf": 0.04, "Be": 0.0}, "lowest_empty_state_shares": {"O": 0.43, "Si": 0.02, "Hf": 0.54, "Be": 0.01}, "threshold_shift_V": -0.667, "largest_force_left_eV_per_angstrom": 0.048, "dopants": {"Be": {"effective_coordination_number": 3.23, "oxygen_bond_angstrom": 1.574, "share_of_its_oxygens_on_Si": 0.45, "share_of_its_oxygens_on_Hf": 0.65}}, "Si_O_Si_bridges": 40, "oxygens_on_one_Si": 16, "O_O_bonds": 0}, "structure_from_the_learned_potentials": {"cell_angstrom": [10.5, 10.5, 27.0], "elements": "O O O O O O Si O O O O Si O Si O O O O O O Si Si O O O Si O O Si Si O O Si O O O Si Si O O O Si O Si O Si O O O O O Si Si Si O O Si Si O Si O Si O Si O O O Si O O O Si O Hf Hf O O Hf O Hf Hf O O Hf O O Hf O O O O O Hf Hf Hf O O O O O O Hf O Hf O O O Hf O Hf O Hf Hf Hf O O Hf O O O O O O Hf O O O O O O O O Hf O O O Hf Hf O O Hf Hf O O Be O Be O O Be O Be O O Be O Be Be O Be", "tags": "0111001010010010101010111001010000101100101101000110011100100100110111011222112211222222211111112221222212221112211111212111122211211221212221111111111111111111", "positions_angstrom": [[5.513, 0.102, 5.323], [9.471, 0.614, 9.463], [8.728, 3.895, 12.427], [6.346, 7.403, 10.167], [1.048, 9.253, 6.087], [4.401, 6.578, 8.212], [4.378, 3.475, 9.45], [0.268, 1.223, 5.282], [1.965, 10.187, 10.733], [9.171, 1.807, 7.268], [7.974, 6.078, 5.154], [6.393, 2.726, 16.979], [6.774, 4.021, 6.132], [9.333, 6.546, 7.896], [7.62, 1.316, 11.353], [2.059, 8.61, 8.4], [8.456, 9.194, 10.952], [5.366, 3.629, 8.214], [9.535, 6.609, 9.54], [2.837, 3.448, 8.774], [5.084, 7.733, 9.185], [8.251, 4.642, 5.933], [4.373, 4.679, 10.554], [6.309, 8.906, 12.345], [4.913, 6.861, 14.58], [6.03, 10.327, 8.337], [4.247, 4.987, 6.169], [6.176, 0.028, 9.894], [10.263, 1.562, 8.421], [2.302, 8.744, 9.984], [8.074, 7.434, 7.341], [4.642, 2.486, 5.915], [9.298, 1.867, 5.648], [9.106, 3.44, 5.211], [10.137, 0.752, 11.862], [2.879, 0.58, 5.822], [5.986, 1.152, 11.06], [0.34, 6.411, 10.565], [4.71, 0.629, 7.797], [7.489, 8.835, 5.227], [1.841, 1.465, 12.845], [4.408, 0.924, 6.207], [7.862, 6.841, 12.194], [1.206, 0.115, 12.13], [7.22, 0.104, 7.284], [4.351, 4.85, 12.154], [5.75, 8.758, 8.1], [9.016, 5.047, 7.322], [2.831, 7.26, 6.266], [1.445, 3.245, 11.197], [1.253, 7.742, 10.671], [1.318, 0.357, 6.203], [1.547, 7.996, 6.993], [1.464, 3.761, 9.646], [2.253, 7.122, 14.181], [0.129, 5.979, 12.122], [7.268, 7.373, 5.908], [4.265, 6.544, 6.59], [3.897, 8.4, 10.129], [5.257, 3.793, 6.601], [1.049, 0.831, 7.74], [3.715, 7.389, 13.613], [5.643, 7.14, 5.947], [7.098, 10.354, 5.672], [5.048, 2.299, 10.361], [1.236, 5.339, 9.713], [0.276, 7.023, 7.276], [8.824, 0.277, 10.904], [3.78, 6.346, 12.342], [0.214, 2.986, 9.004], [8.124, 0.929, 5.01], [7.243, 8.106, 11.376], [3.86, 0.553, 14.955], [0.48, 1.721, 21.559], [0.481, 6.976, 21.557], [5.733, 2.874, 21.981], [2.719, 6.822, 17.995], [7.698, 5.288, 13.316], [9.234, 8.125, 21.982], [9.231, 9.56, 20.453], [0.423, 10.182, 17.655], [9.742, 4.956, 17.778], [2.226, 8.123, 21.983], [7.48, 6.977, 21.562], [7.48, 0.471, 19.973], [3.98, 0.471, 19.971], [2.231, 4.31, 20.461], [5.731, 8.125, 21.99], [9.231, 5.683, 21.931], [8.105, 7.567, 16.771], [10.442, 1.84, 17.091], [9.111, 5.53, 14.827], [7.3, 9.485, 17.322], [3.893, 2.52, 14.749], [8.788, 1.495, 16.076], [6.705, 5.334, 15.252], [7.484, 3.198, 20.166], [3.981, 5.722, 19.976], [0.484, 5.714, 19.978], [5.622, 9.362, 18.371], [0.482, 3.188, 20.168], [3.98, 6.973, 21.562], [5.728, 0.433, 21.927], [2.23, 9.558, 20.452], [2.473, 2.51, 16.057], [0.48, 8.438, 20.159], [2.233, 5.681, 21.932], [5.732, 4.314, 20.456], [5.688, 4.75, 13.08], [3.877, 8.468, 17.871], [2.137, 4.343, 18.123], [5.73, 9.562, 20.458], [9.234, 4.312, 20.46], [8.19, 5.538, 16.569], [1.047, 5.637, 16.115], [5.566, 3.766, 17.974], [10.263, 2.817, 12.915], [6.97, 1.149, 17.167], [2.229, 2.87, 21.989], [7.883, 3.374, 16.713], [3.981, 3.196, 20.171], [9.233, 1.9, 14.27], [10.193, 7.944, 14.756], [4.0, 5.171, 17.52], [3.489, 9.001, 16.044], [9.23, 0.431, 21.926], [3.982, 8.445, 20.173], [0.48, 0.464, 19.974], [0.11, 8.144, 17.274], [9.083, 9.823, 18.405], [7.48, 5.724, 19.978], [8.93, 9.999, 15.994], [0.762, 6.415, 17.959], [9.231, 2.873, 21.986], [5.729, 5.683, 21.93], [1.146, 10.153, 15.709], [7.481, 1.727, 21.555], [0.978, 3.617, 16.515], [7.48, 8.445, 20.171], [2.229, 0.428, 21.924], [3.98, 1.723, 21.557], [0.531, 6.195, 14.136], [2.222, 9.616, 18.35], [5.128, 6.855, 17.17], [0.632, 9.179, 14.543], [4.061, 8.974, 13.497], [5.239, 5.321, 14.764], [1.072, 9.433, 13.136], [6.014, 9.054, 15.707], [5.118, 9.714, 12.631], [5.137, 0.723, 12.339], [2.668, 10.238, 15.562], [0.707, 3.901, 14.304], [5.657, 2.565, 15.555], [5.594, 7.545, 15.796], [3.54, 3.536, 12.838], [9.45, 8.297, 16.091], [2.464, 2.671, 12.144], [4.067, 4.62, 15.611], [4.616, 9.613, 15.06]]}, "structure_after_r2SCAN": {"cell_angstrom": [10.5, 10.5, 27.0], "elements": "O O O O O O Si O O O O Si O Si O O O O O O Si Si O O O Si O O Si Si O O Si O O O Si Si O O O Si O Si O Si O O O O O Si Si Si O O Si Si O Si O Si O Si O O O Si O O O Si O Hf Hf O O Hf O Hf Hf O O Hf O O Hf O O O O O Hf Hf Hf O O O O O O Hf O Hf O O O Hf O Hf O Hf Hf Hf O O Hf O O O O O O Hf O O O O O O O O Hf O O O Hf Hf O O Hf Hf O O Be O Be O O Be O Be O O Be O Be Be O Be", "tags": "0111001010010010101010111001010000101100101101000110011100100100110111011222112211222222211111112221222212221112211111212111122211211221212221111111111111111111", "positions_angstrom": [[5.513, 0.102, 5.323], [9.46, 0.62, 9.454], [8.652, 3.823, 12.341], [6.347, 7.392, 10.164], [1.048, 9.253, 6.087], [4.401, 6.578, 8.212], [4.38, 3.435, 9.435], [0.268, 1.223, 5.282], [1.968, 10.155, 10.694], [9.171, 1.807, 7.268], [7.974, 6.078, 5.154], [6.368, 2.45, 16.833], [6.774, 4.021, 6.132], [9.333, 6.546, 7.896], [7.625, 1.252, 11.371], [2.059, 8.61, 8.4], [8.492, 9.144, 10.894], [5.366, 3.629, 8.214], [9.533, 6.591, 9.531], [2.837, 3.448, 8.774], [5.089, 7.727, 9.183], [8.251, 4.642, 5.933], [4.411, 4.662, 10.49], [6.379, 8.976, 12.3], [4.849, 6.651, 14.497], [6.03, 10.327, 8.337], [4.247, 4.987, 6.169], [6.166, 0.014, 9.897], [10.263, 1.562, 8.421], [2.307, 8.707, 9.98], [8.074, 7.434, 7.341], [4.642, 2.486, 5.915], [9.298, 1.867, 5.648], [9.106, 3.44, 5.211], [10.157, 0.702, 11.824], [2.879, 0.58, 5.822], [5.982, 1.122, 11.075], [0.343, 6.375, 10.537], [4.71, 0.629, 7.797], [7.489, 8.835, 5.227], [1.906, 1.38, 12.802], [4.408, 0.924, 6.207], [7.851, 6.82, 12.184], [1.223, 0.056, 12.1], [7.22, 0.104, 7.284], [4.342, 4.766, 12.087], [5.75, 8.758, 8.1], [9.016, 5.047, 7.322], [2.831, 7.26, 6.266], [1.384, 3.182, 11.157], [1.266, 7.695, 10.664], [1.318, 0.357, 6.203], [1.547, 7.996, 6.993], [1.454, 3.745, 9.623], [2.2, 7.057, 14.09], [0.108, 5.869, 12.058], [7.268, 7.373, 5.908], [4.265, 6.544, 6.59], [3.904, 8.38, 10.13], [5.257, 3.793, 6.601], [1.049, 0.831, 7.74], [3.681, 7.26, 13.547], [5.643, 7.14, 5.947], [7.098, 10.354, 5.672], [5.059, 2.266, 10.353], [1.248, 5.322, 9.675], [0.276, 7.023, 7.276], [8.831, 0.229, 10.885], [3.722, 6.239, 12.266], [0.198, 3.0, 8.964], [8.124, 0.929, 5.01], [7.264, 8.09, 11.36], [3.903, 0.303, 14.937], [0.456, 1.249, 21.417], [0.456, 6.504, 21.415], [5.709, 2.402, 21.838], [2.706, 6.486, 17.936], [7.674, 5.228, 13.254], [9.21, 7.653, 21.84], [9.207, 9.089, 20.311], [0.402, 9.879, 17.542], [9.772, 4.669, 17.567], [2.201, 7.651, 21.841], [7.456, 6.505, 21.42], [7.456, -0.0, 19.83], [3.956, -0.001, 19.828], [2.206, 3.838, 20.318], [5.707, 7.653, 21.848], [9.207, 5.211, 21.789], [8.082, 7.327, 16.663], [10.422, 1.589, 16.983], [9.099, 5.357, 14.753], [7.296, 9.244, 17.249], [3.913, 2.246, 14.55], [8.785, 1.264, 15.964], [6.674, 5.189, 15.166], [7.46, 2.726, 20.024], [3.956, 5.251, 19.833], [0.459, 5.242, 19.836], [5.611, 8.987, 18.246], [0.458, 2.716, 20.026], [3.956, 6.502, 21.42], [5.703, -0.038, 21.785], [2.205, 9.086, 20.31], [2.429, 2.281, 15.778], [0.456, 7.966, 20.017], [2.209, 5.209, 21.79], [5.708, 3.842, 20.314], [5.686, 4.644, 12.986], [3.855, 8.133, 17.74], [2.122, 3.978, 17.965], [5.706, 9.09, 20.316], [9.21, 3.84, 20.317], [8.162, 5.299, 16.485], [1.119, 5.413, 16.006], [5.525, 3.434, 17.864], [10.186, 2.75, 12.791], [6.945, 0.886, 17.052], [2.204, 2.398, 21.846], [7.845, 3.135, 16.594], [3.957, 2.724, 20.029], [9.264, 1.799, 14.205], [10.151, 7.766, 14.627], [3.97, 4.853, 17.413], [3.495, 8.716, 15.932], [9.205, -0.041, 21.784], [3.957, 7.973, 20.031], [0.456, -0.008, 19.832], [0.094, 7.835, 17.13], [9.081, 9.443, 18.294], [7.455, 5.252, 19.836], [8.947, 9.773, 15.914], [0.752, 6.131, 17.862], [9.207, 2.401, 21.843], [5.704, 5.211, 21.788], [1.176, 9.898, 15.627], [7.457, 1.256, 21.413], [0.962, 3.368, 16.335], [7.456, 7.973, 20.029], [2.205, -0.043, 21.782], [3.955, 1.252, 21.414], [0.535, 6.022, 14.076], [2.179, 9.231, 18.224], [5.101, 6.537, 17.054], [0.632, 8.973, 14.446], [4.097, 8.818, 13.399], [5.206, 5.108, 14.665], [1.056, 9.352, 13.062], [6.032, 8.774, 15.611], [5.123, 9.669, 12.614], [5.11, 0.709, 12.361], [2.693, 9.978, 15.482], [0.691, 3.786, 14.138], [5.676, 2.314, 15.387], [5.623, 7.258, 15.704], [3.529, 3.455, 12.728], [9.422, 8.057, 15.978], [2.405, 2.635, 12.106], [4.081, 4.337, 15.486], [4.652, 9.368, 15.022]]}, "run_times": ["melt and quench of 2 cells with the learned potential PET-MAD, 64 runs (160 atoms): 2,552 to 5,423 s each on 4 vCPUs (AMD EPYC, Intel Xeon).", "r²SCAN relaxation, 127 runs (160 atoms): 100 to 763 s each on 16 vCPUs (AMD EPYC, Intel Xeon).", "HSE06 single point, 4 runs (160 atoms): 381 to 795 s each on 16 vCPUs (AMD EPYC, Intel Xeon)."]}